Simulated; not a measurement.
{"formula": "Y4C7", "space_group": "P2_1/c", "property": "point defect", "of": {"defect": "C vacancy", "site": ["C", "4e", 0.2084, 0.1169, 0.95]}, "method": {"name": "HSE06 supercell at one k-point, with the atoms held where r²SCAN left them after a search in PBEsol, and corrected for its size", "program": "VASP 6.6.1, with our DFT code for the band gap and the permittivities, and pydefect 0.10.1 for the correction"}, "notes": ["The remaining notes are on the crystal's structure and ground state.", "In an intermetallic compound, boride, carbide or silicide of a transition metal, the gap in r²SCAN can be too wide as well as too narrow."], "caution": "Some of these results are doubtful; see the notes after them.", "values": {"host_band_gap_eV": 1.18, "stable_charges": null, "transition_levels": [{"charges": "+3/+2", "above_valence_band_eV": 0.28, "below_conduction_band_eV": 0.9}, {"charges": "+2/+1", "above_valence_band_eV": null, "below_conduction_band_eV": null}, {"charges": "+1/0", "above_valence_band_eV": null, "below_conduction_band_eV": null}]}, "structure": {"cell": {"a": 3.708, "b": 12.607, "c": 13.778, "beta": 98.74}, "sites": [["Y", "4e", 0.1247, 0.0392, 0.3817], ["Y", "4e", 0.1326, 0.1959, 0.7896], ["Y", "4e", 0.2642, 0.7373, 0.4924], ["Y", "4e", 0.3008, 0.015, 0.1077], ["C", "4e", 0.1674, 0.6405, 0.3243], ["C", "4e", 0.2084, 0.1169, 0.95], ["C", "4e", 0.2456, 0.1101, 0.5484], ["C", "4e", 0.3033, 0.6515, 0.243], ["C", "4e", 0.3749, 0.671, 0.1521], ["C", "4e", 0.4099, 0.5837, 0.7714], ["C", "4e", 0.4147, 0.1043, 0.6396]], "relaxed_in": "r²SCAN", "starting_structure": "a calculated one from the Materials Project"}, "ground_state": {"method": "r²SCAN", "program": "our DFT code", "energy_above_hull_meV_per_atom": 0, "magnetic_order": "none"}, "notes_on_the_results": {"notes": ["Charges from +4 to −2 were calculated, in a supercell of 132 atoms whose images lie 11.1 Å apart. There, at one mean-value k-point, away from Γ, VASP relaxed 14 defect structures with PBEsol, and then, with r²SCAN, the best at each charge that the defect held. A relaxation stops, often at its first step in the second functional, once it is predicted to gain under 4 meV more in the first or 8 meV in the second, and that gain is counted. One that runs out of steps may have up to 50 meV left. The size correction (after Kumagai and Oba) uses a static permittivity of 27 to 36 by axis. Of three sites it is on the one that is lowest at a charge of 0, by 0.28 and 0.55 eV in PBEsol. Its other charges were started only there, and on another site its levels may differ. Of the seven sites that C has, only three were calculated.", "VASP then ran HSE06 on three of the defect's structures and on the perfect cell, with the atoms held. Those are the states that were stable in r²SCAN or might become so, and the hybrid hasn't tested any other charge. The valence-band top is the perfect cell's highest level, moved by r²SCAN's step from its k-point to the true top, and the gap of 1.2 eV is HSE06's by our DFT code.", "As the Fermi level rises through the gap, the defect's charge seems to go from +3 to +2, then +1, then 0. (+3/+2) lies 0.28 eV above the valence-band top and 0.90 eV below the conduction-band bottom. (+2/+1) isn't settled: at a charge of +1, its electron might trap itself in so polar a crystal, and no distortion that would trap it was calculated. (+1/0) isn't settled: at a charge of +1, its electron might trap itself in so polar a crystal, and no distortion that would trap it was calculated. It isn't known whether the defect can turn negative.", "Counting from the valence-band top, the study from r²SCAN's energies, in the same gap, has (+3/+2) at 0.31 eV; (+2/+1) not settled; (+1/0) not settled. Not all of that study's levels are settled.", "At a charge of +2, its 6 nearest Y (at first 2.40 to 2.67 Å away) move about 0.15 Å outwards. At a charge of +3, with one unpaired electron and 78% of the atoms' spin on six Y, its 6 nearest Y (at first 2.40 to 2.67 Å away) move about 0.25 Å outwards.", "That near the valence-band top, and at so high a charge, (+3/+2) may not lie in the gap at all, given the error of the correction for the cell's size.", "The study in r²SCAN has these doubts, which the hybrid hasn't tested. A separate search, for the crystal's doping limits, found this defect lower, with a formation energy at the valence-band top of 2.13 eV at a charge of −1 and 3.35 eV at −2, though perhaps on another site. So a stable charge or a level may be missing or wrong here."], "on_the_method": {"known_error": "This sort of defect wasn't checked systematically, but donors' levels deeper than 0.1 eV were 0.3 eV from measured ones on average, and anion vacancies' 0.5 eV."}}, "run_times": {"this_property": ["Our DFT code, r²SCAN single point (44 atoms, 16 k-points): 45 s on 4 vCPUs (Intel Xeon Platinum 8259CL).", "Our DFT code, HSE06 single point with band energies (44 atoms, 28 k-points, bands at 6 k-points): 8.2 min on 32 vCPUs (AMD EPYC).", "Our DFT code, r²SCAN single point with band energies (44 atoms, 32 k-points, bands at 4 k-points): 17 s on 16 vCPUs (AMD EPYC).", "Our DFT code, r²SCAN DFPT Γ-point phonons, permittivity and Born charges with their ground state (44 atoms, 40 k-points, further k-points of its own for the field's response): 7.5 min on 16 vCPUs (AMD EPYC).", "pydefect, finite-size charge corrections, 17 runs: 2 to 4 s each on 4 vCPUs, summing to 52 s.", "Its runs, timed or not, include those on the perfect crystal, and the semilocal search for the defect's structures."]}}